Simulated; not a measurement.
{"formula": "MnPt2Au", "space_group": "I4/mmm", "property": "optical response and colour of a metal", "method": {"name": "r²SCAN", "program": "dft", "known_error": "In our tests on 21 metals, its reflectance near 633 nm missed the measured one by 4 percentage points in the median, but by 19 to 28 in copper, TiN and AuAl₂, and in an earlier test by 38 in VN."}, "notes": ["The spectrum is that of independent particles, without local fields or spin–orbit coupling. The free electrons' damping isn't calculated, but taken as 0.1 eV. The transitions between bands are smeared by 0.1 eV, and their lifetimes, which would smooth peaks and dips, are left out.", "A reflectance is a flat surface's at normal incidence, and the colour is that of its mirror reflection in daylight. They and ε are means over polarisations. The film is free-standing and has that mean ε, and the sunlight is AM1.5G. The sphere is far smaller than the wavelength, and a value for a range is a mean over photon energy. The dip is the lowest clear local minimum from 390 to 750 nm, and its place is only rough.", "r²SCAN puts the filled d bands of Au too high, so any transitions from them begin too low, in a true metal by some tenths of an eV. These are the figures of the magnetic order that is given, and can change much with that order. The plasma energy and colour can be far off if the moments are false.", "The lowest plasmon is taken as the first energy at which ε₁ rises through zero with an ε₂ under 2, or under 5 if that zero is sharp.", "The remaining notes are on the crystal's structure and ground state.", "r²SCAN can give a metal moments that are too large, or that the real one lacks, and can choose the wrong order."], "structure": {"cell": {"a": 3.977, "c": 7.902}, "sites": [["Mn", "2a", 0, 0, 0], ["Pt", "4d", 0, 0.5, 0.25], ["Au", "2b", 0, 0, 0.5]], "relaxed_in": "r²SCAN", "starting_structure": "a calculated one from the Alexandria database"}, "values": {"unscreened_plasma_energy_of_free_electrons_eV": 4.48, "least_unscreened_plasma_energy_over_polarisations_eV": 3.77, "polarisation_of_plasmon_and_onset": "across c", "lowest_plasmon_eV": null, "interband_onset_eV": null, "reflectance_percent": {"450 nm": 66, "550 nm": 65, "633 nm": 59, "650 nm": 59}, "permittivity_at_633_nm": {"ε1": 0.99, "ε2": 29}, "dip_in_reflectance": {"wavelength_nm": 630, "reflectance_percent": 59}, "interband_ε2": {"0.5 eV": 63, "0.75 eV": 61, "1 eV": 42, "1.25 eV": 36, "1.5 eV": 32, "2 eV": 29, "3 eV": 13, "5 eV": 5.3}, "colour_CIELAB": {"L*": 84, "a*": -4, "b*": -2, "C*": 4}, "sunlight_absorbed_by_an_opaque_piece_percent": 36, "daylight_through_a_10_nm_film_percent": 13, "width_of_hyperbolic_range_eV": 0.0, "absorption_of_a_small_sphere_in_water_um2_per_um3": {"400 to 700 nm": 12, "700 to 1350 nm": 4.0}, "mean_interband_ε2_from_800_to_2500_nm": 46}, "ground_state": {"method": "r²SCAN", "program": "dft", "energy_above_hull_meV_per_atom": 60, "magnetic_order": "antiferromagnetic"}, "notes_on_the_results": {"notes": ["The free electrons' plasma energy is 4.48 eV (4.8 across c and 3.8 along c). The plasmon is given for light polarised across c, where the crystal conducts best. That polarisation's ε₁ first rises through zero at 1.34 eV, but with an ε₂ of 30 that is too damped to count as a plasmon. That polarisation has no plasmon up to 24 eV.", "Up to 8 eV, the mean ε₂ of the transitions between bands has a local peak of 68 at 0.6 eV. For light polarised across c, the ε₂ of the transitions between bands is already over 1 at 0.3 eV, the lowest energy that is looked at, so no onset is given.", "At 633 nm, by axis, ε is 2.8 + 26i across c and −2.6 + 34i along c. Depending on the polarisation, it reflects 56% across c and 63% along c, a contrast of 7 points.", "The absorption of a small sphere of it in water has no strong, clear peak between 0.5 and 5 eV, but rises to 98 μm² per μm³ by 5 eV. The sphere's plasmon needs ε₁ near −3.5 and a small ε₂.", "From 0.39 eV to 1.30 eV, ε₁ is negative for one polarisation and positive for another, and that is the widest of several such stretches. But to count as hyperbolic it has to be larger in size than ε₂ in both, and no such range is 0.05 eV wide. Within that stretch it comes nearest at 0.54 eV, where ε is −23 + 80i across c and 19 + 76i along c."]}, "run_times": {"this_property": ["r²SCAN single point with independent-particle optics (8 atoms, 810 k-points, 405-point k-mesh for the optics, 140 bands, k·p interpolation between the k-points, spin-polarised): 4.5 min on 4 vCPUs (Intel Xeon)."]}}